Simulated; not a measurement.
{"formula": "BaGa4Se7", "space_group": "Pc", "property": "relaxed structure and ground state", "method": {"name": "rev-vdW-DF2", "program": "VASP 6.6.1", "in_general": "The crystal is relaxed with density functional theory in VASP, a plane-wave PAW code, using rev-vdW-DF2, a nonlocal van der Waals functional, with spin. DFT starts from a learned potential's guess (PET-MAD or PET-OMat) where that lies near the starting structure, and from the starting structure too where the guess goes far. A few collinear magnetic orders are tried wherever a moment survives, and the relaxation keeps the starting symmetry unless such an order lowers it. All this is at 0 K, for perfectly ordered crystals, without zero-point energy, spin–orbit coupling or a Hubbard U. VASP gives the energies, forces and stresses, and our own optimiser moves the atoms and the cell, with the stress corrected for the finite cutoff."}, "structure": {"cell": {"a": 7.691, "b": 6.564, "c": 14.77, "beta": 121.14}, "sites": [["Ba", "2a", 0, 0.1536, 0], ["Ga", "2a", 0.0741, 0.3416, 0.3218], ["Ga", "2a", 0.3284, 0.1362, 0.8224], ["Ga", "2a", 0.5584, 0.3321, 0.3062], ["Ga", "2a", 0.5701, 0.4911, 0.0484], ["Se", "2a", 0.2404, 0.394, 0.5088], ["Se", "2a", 0.2341, 0.4834, 0.7366], ["Se", "2a", 0.4608, 0.0084, 0.2187], ["Se", "2a", 0.5706, 0.1329, 0.0103], ["Se", "2a", 0.7511, 0.4647, 0.7457], ["Se", "2a", 0.7886, 0.3463, 0.4948], ["Se", "2a", 0.9936, 0.0079, 0.7704]], "relaxed_in": "rev-vdW-DF2", "starting_structure": "a measured one from the Crystallography Open Database", "before_relaxation": {"space_group": "Pc", "cell": {"a": 7.625, "b": 6.511, "c": 14.702, "beta": 121.24}, "sites": [["Ba", "2a", 0, 0.1465, 0], ["Ga", "2a", 0.0712, 0.3417, 0.3184], ["Ga", "2a", 0.3265, 0.1368, 0.8212], ["Ga", "2a", 0.5567, 0.3341, 0.3055], ["Ga", "2a", 0.5639, 0.4928, 0.0464], ["Se", "2a", 0.2354, 0.3901, 0.5042], ["Se", "2a", 0.2345, 0.4822, 0.7367], ["Se", "2a", 0.4666, 0.008, 0.2231], ["Se", "2a", 0.558, 0.1367, 0.0075], ["Se", "2a", 0.747, 0.4693, 0.7423], ["Se", "2a", 0.7815, 0.3494, 0.4932], ["Se", "2a", 0.9936, 0.0052, 0.7657]]}}, "values": {"volume_Å3_per_atom": 26.59, "density_g_per_cm3": 5.04, "formation_energy_eV_per_atom": -0.866, "band_gap_eV": 1.46, "least_direct_gap_eV": 1.46, "magnetic_order": "none"}, "measured": ["Measured at 93 K: a = 7.625 Å, b = 6.511 Å, c = 14.702 Å and β = 121.24° (Yao et al., Inorganic Chemistry, 2010; COD 4316718). The relaxed volume is 2.3% larger. In the measured cell, the relaxed fractional coordinates put every atom within 0.08 Å of its measured place."], "notes_on_the_results": {"notes": ["Relaxed BaGa₄Se₇: space group Pc, 24 atoms in the primitive cell, 26.59 Å³ per atom, 5.04 g/cm³", "Neighbours: Ba has 12 Se at 3.39 to 4.31 Å [BaSe₁₂ anticuboctahedron; 1 more Se at 5.14 Å]. Ga1, Ga2, Ga3 and Ga4 have 4 Se at 2.39 to 2.53 Å [GaSe₄ tetrahedron, angles 97 to 127°]. Se1, Se3 and Se7 have 2 Ga at 2.39 to 2.43 Å (97 to 101° apart) and 2 Ba (1 at 3.46 to 3.50 and 1 at 4.01 to 4.22 Å). Se2 and Se5 have 3 Ga at 2.45 to 2.53 Å and 1 Ba at 3.81 to 3.82 Å. Se4 has 2 Ga at 2.41 and 2.42 Å (100° apart) and 1 Ba at 3.39 Å. Se6 has 2 Ga at 2.41 and 2.44 Å (100° apart) and 2 Ba at 3.65 Å. The shortest Ga–Ga distance is 3.61 Å.", "Formation energy: −0.866 eV per atom, from bcc Ba (space group Im-3m), α-Ga (space group Cmce) and trigonal Se (space group P3_121).", "Magnetism: no moments survive from a start with parallel spins.", "Band gap (rev-vdW-DF2): 1.46 eV, direct, at Γ."]}, "run_times": {"this_calculation": ["The learned potential PET-MAD, first guess at the structure, which DFT may not use (24 atoms): 13 s on 4 vCPUs (AMD EPYC).", "VASP, rev-vdW-DF2 single point, 2 runs (24 atoms): 1.8 min (8 k-points, spin-polarised, light settings) and 2.7 min (36 k-points) on 32 vCPUs (AMD EPYC).", "The learned potential PET-OMat, finite-difference Hessian to precondition DFT's relaxation (24 atoms): 14 s on 4 vCPUs (AMD EPYC).", "VASP, rev-vdW-DF2 relaxation (24 atoms, 8 k-points, 4 steps): 4.6 min on 32 vCPUs (AMD EPYC).", "VASP, rev-vdW-DF2 single point with band energies (24 atoms, 18 k-points, bands at 71 k-points): 7.0 min on 32 vCPUs (AMD EPYC).", "Together these used 8.6 vCPU-hours."]}}